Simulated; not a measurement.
{"what": "the O 1s XPS line, atom by atom", "series": ["the O 1s line in this stack, by the atom's bonds and depth, with typical atoms of the commonest and the most unlike bondings", "the core lines of amorphous Al₂O₃ on amorphous InGaZnO₄ and of stacks made from the same glass, by the channel's share of In among In and Ga", "the O 1s line of O in each bonding at an interface, from that of the amorphous InGa₃Zn₂O₈ there, by the stack", "the O 1s line of O in each bonding at an interface, from that of the amorphous Al₂O₃ there, by the stack"], "stack": "amorphous Al₂O₃ on amorphous InGa₃Zn₂O₈", "model": "The clean cell has 270 atoms and is 11.0 × 11.0 Å in the plane. It repeats 14 Å of amorphous InGa₃Zn₂O₈ and 11 Å of amorphous Al₂O₃, with no vacuum. The periodic stack has 14 Å of amorphous InGa₃Zn₂O₈ and 11 Å of amorphous Al₂O₃, with two abrupt interfaces and no hydrogen. Both glasses were melted and quenched together, with walls to keep their cations from mixing, on the learned potential NEP89, and then annealed on the learned potential PET-MAD, while a restraint kept the layers from polarising along the normal. This one was chosen from 8 that r²SCAN relaxed, by their energies, gaps, built-in fields and odd coordinations. It was quenched as InGaZnO₄, and Ga then replaced half of the In, evenly in depth and on the sites with fewer neighbours. r²SCAN aged it by keeping whichever of 1022 local disturbances lowered it, and relaxed its atoms and its period at a fixed area. The glass rearranged on that replacement, with atoms moving by up to 2.2 Å, so a site may have other neighbours than in the InGaZnO₄ stack. It is one model of many possible local structures.", "method": "XPS binding energies by ΔSCF in VASP 6.6.1, with plane waves to 420 eV and PAW potentials, in the screened hybrid HSE06, the meta-GGA r²SCAN and the GGA PBEsol, each self-consistent. A binding energy is the total energy with one core electron taken from one atom, less the ground state's, with the atoms held. The valence electrons relax about the hole. The hole is spherical and has no spin, and the other core electrons are frozen, so there are no multiplets, spin–orbit splittings, satellites or widths. The structures were relaxed beforehand in our DFT code's HSE06. The runs have the one k-point (¼, ¼, ¼). The electron leaves the cell, and the hole's periodic images are removed by this study's own solution of Komsa and Pasquarello's model, with the layers' calculated optical permittivities. That leaves a lone hole at its nearest interface, with the thick layer on each side going on for ever, and with any layer of under 8.5 Å between them as it is. No layer has free carriers. The PAW files are Al_GW, Ga_d, In_d, O and Zn. VASP's warning from BRMIX comes once, as a charged cell's run starts from neutral atoms' densities, and is harmless there. Where mixing didn't settle, a run went on by direct minimisation, and any error from FEXCP is that first try's.", "known_errors": "Against measurements, this study's HSE06 values (r²SCAN's at metals) were off on average by 0.32 eV (28.4%) in 55 shifts of atoms at interfaces or defects (with the right sign in 50 of the 51 of 0.3 eV or more), 0.33 eV (12.1%) in 16 shifts between layers (with the right sign in 16 of the 16 of 0.3 eV or more) and 0.42 eV (42% of a typical shift of 1 eV) in 38 lines counted from another element's or from a metal's Fermi level. Our marks are 25% with nine right signs in ten for each of the first two groups, and 0.5 eV for the third. By those, the first misses. Without GeO₂'s values, whose miss led us to change Ge's PAW file, the first group was 0.29 eV (26.6%) off, and the first misses. 49 more measured values have no calculated one. A measured peak's assignment to a bonding is itself often inferred, and some were measured on another shell, as Ga's and Ge's 3d. Of the shifts in the first two groups, O's 12 were 0.50 eV (32.1%) off. As a test of the frozen core, HSE06's shifts between gas molecules were set against all-electron ΔSCF in PySCF: O 1s was, on average over 15 shifts, 0.02 eV (1%) off. In r²SCAN, a cell of twice the area moved six shifts in three clean stacks by up to 0.04 eV (4% of a shift of 1 eV), and a 4 × 4 mesh of k-points by up to 0.01. A shift between two layers includes this model's interface dipole. Its error can only be judged from the band offsets, which have the functional's own error too.", "conventions": "A shift is positive where the binding energy is higher, and counts from a layer's mean line in the clean stack: O 1s from that of the amorphous InGa₃Zn₂O₈ and O 1s from that of the amorphous Al₂O₃. A mean line is that of the layer's regular inner atoms, with their mean initial state and the mean screening of up to three of them. A shift's initial-state part is that of the core's Kohn–Sham level in the ground state, and its final-state part is the rest, which comes from how the hole is screened. Where both layers have an element, each atom's shift counts from the layer in which it lies. No shift between the two layers is given, since this model's interface dipole is probably far from a real stack's. Each binding energy is calculated as a difference from the same line in a gas, and put on an absolute scale by the measured O 1s at 539.9 eV in H₂O (as given in Huang, J. Chem. Theory Comput., 20, 7990, 2024). A shift uses no measured value. The valence edge of amorphous InGa₃Zn₂O₈ is its bulk's, at the layer's middle in the clean stack, in each functional's own bands, and a crystal's includes spin–orbit coupling. Its distance from this cell's last filled level is our DFT code's, with r²SCAN's for PBEsol. A measurement from the Fermi level is higher by that level's height over the edge. An IAO charge is an atom's charge in our DFT code's intrinsic atomic orbitals, in HSE06, without the hole. Atoms keep their numbers in the clean stack. A depth counts from the plane that divides two layers, which an interface's own atoms can lie on either side of. Interface 1 is amorphous InGa₃Zn₂O₈ under amorphous Al₂O₃. Interface 2 is amorphous InGa₃Zn₂O₈ over amorphous Al₂O₃.", "mean_lines": [{"line": "O 1s", "layer": "amorphous InGa₃Zn₂O₈", "inner_atoms": 45, "of_which_a_hole_counts_in_the_mean": 3, "shift_eV": "the zero", "O 1s binding energy from the valence edge of amorphous InGa₃Zn₂O₈, eV": {"HSE06": 528.02, "r²SCAN": 528.86, "PBEsol": 529.22}, "standard_deviation_of_their_initial_state_shifts_in_PBEsol_eV": 0.39, "slope_of_the_layer's_initial_state_shifts_along_z_in_PBEsol_eV_per_nm": 0.11, "part of the line that is screening by the other layers, in the continuum model, eV": 0.03}, {"line": "O 1s", "layer": "amorphous Al₂O₃", "inner_atoms": 39, "of_which_a_hole_counts_in_the_mean": 3, "shift_eV": "the zero", "standard_deviation_of_their_initial_state_shifts_in_PBEsol_eV": 0.45, "slope_of_the_layer's_initial_state_shifts_along_z_in_PBEsol_eV_per_nm": -0.11, "part of the line that is screening by the other layers, in the continuum model, eV": -0.04}], "atoms_with_a_hole": [{"atom": "O140", "place": "6.5 Å into the amorphous InGa₃Zn₂O₈ from interface 1", "bonds_angstrom": {"Ga30": 1.884, "Zn60": 1.976, "Zn57": 2.071, "In23": 2.234}, "iao_charge": -1.03, "O 1s shift, eV": {"HSE06": 0.63, "r²SCAN": 0.61, "PBEsol": 0.58}, "parts_of_PBEsol's_shift_eV": {"initial_state": 0.69, "final_state": -0.11}}, {"atom": "O104", "place": "4.3 Å into the amorphous InGa₃Zn₂O₈ from interface 1", "bonds_angstrom": {"Ga10": 1.884, "Zn43": 1.985, "In38": 2.175}, "bond_angles_degrees": [96, 124, 137], "iao_charge": -0.96, "O 1s shift, eV": {"HSE06": -0.45, "r²SCAN": -0.44, "PBEsol": -0.42}, "parts_of_PBEsol's_shift_eV": {"initial_state": -0.28, "final_state": -0.14}}, {"atom": "O218", "place": "4.2 Å into the amorphous InGa₃Zn₂O₈ from interface 1", "bonds_angstrom": {"Ga39": 1.908, "Ga30": 1.932, "Zn53": 1.984}, "bond_angles_degrees": [116, 121, 122], "iao_charge": -0.97, "O 1s shift, eV": {"HSE06": 0.79, "r²SCAN": 0.78, "PBEsol": 0.72}, "parts_of_PBEsol's_shift_eV": {"initial_state": 0.77, "final_state": -0.05}}, {"atom": "O130", "place": "1.9 Å into the amorphous InGa₃Zn₂O₈ from interface 1", "bonds_angstrom": {"Al149": 1.845, "In31": 2.088, "In40": 2.171}, "bond_angles_degrees": [97, 112, 128], "iao_charge": -0.86, "O 1s shift, eV": {"HSE06": -0.82, "r²SCAN": -0.81, "PBEsol": -0.79}, "parts_of_PBEsol's_shift_eV": {"initial_state": -0.91, "final_state": 0.12}}, {"atom": "O84", "place": "1.0 Å into the amorphous InGa₃Zn₂O₈ from interface 1", "bonds_angstrom": {"Ga7": 1.853, "Ga14": 1.892, "Zn59": 2.068}, "bond_angles_degrees": [92, 124, 134], "iao_charge": -0.92, "O 1s shift, eV": {"HSE06": -0.22, "r²SCAN": -0.18, "PBEsol": -0.17}, "parts_of_PBEsol's_shift_eV": {"initial_state": -0.29, "final_state": 0.12}}, {"atom": "O225", "place": "0.5 Å into the amorphous Al₂O₃ from interface 1", "bonds_angstrom": {"Al146": 1.836, "Ga7": 1.841, "Ga25": 1.943}, "bond_angles_degrees": [115, 121, 125], "iao_charge": -0.8, "O 1s shift, eV": {"HSE06": 0.09, "r²SCAN": 0.01, "PBEsol": 0.03}, "parts_of_PBEsol's_shift_eV": {"initial_state": 0.65, "final_state": -0.62}}, {"atom": "O226", "place": "1.1 Å into the amorphous Al₂O₃ from interface 1", "bonds_angstrom": {"Al192": 1.783, "Al180": 1.863, "Al153": 1.949, "Zn47": 2.008}, "iao_charge": -0.97, "O 1s shift, eV": {"HSE06": 0.48, "r²SCAN": 0.44, "PBEsol": 0.43}, "parts_of_PBEsol's_shift_eV": {"initial_state": 0.62, "final_state": -0.19}}, {"atom": "O259", "place": "1.2 Å into the amorphous Al₂O₃ from interface 1", "bonds_angstrom": {"Al147": 1.79, "Al168": 1.798, "Al180": 1.856}, "bond_angles_degrees": [95, 105, 141], "iao_charge": -0.91, "O 1s shift, eV": {"HSE06": 0.34, "r²SCAN": 0.3, "PBEsol": 0.25}, "parts_of_PBEsol's_shift_eV": {"initial_state": 0.29, "final_state": -0.04}}, {"atom": "O200", "place": "4.6 Å into the amorphous Al₂O₃ from interface 1", "bonds_angstrom": {"Al186": 1.799, "Al188": 1.864, "Al190": 1.895, "Al184": 2.067}, "iao_charge": -0.87, "O 1s shift, eV": {"HSE06": 0.45, "r²SCAN": 0.44, "PBEsol": 0.44}, "parts_of_PBEsol's_shift_eV": {"initial_state": 0.43, "final_state": 0.01}}, {"atom": "O125", "place": "5.6 Å into the amorphous Al₂O₃ from interface 2", "bonds_angstrom": {"Al163": 1.746, "Al175": 1.748, "Al151": 1.973}, "bond_angles_degrees": [111, 122, 127], "iao_charge": -0.89, "O 1s shift, eV": {"HSE06": 0.01, "r²SCAN": 0.01, "PBEsol": 0.01}, "parts_of_PBEsol's_shift_eV": {"initial_state": -0.05, "final_state": 0.06}}, {"atom": "O111", "place": "4.8 Å into the amorphous Al₂O₃ from interface 2", "bonds_angstrom": {"Al190": 1.8, "Al141": 1.828, "Al142": 1.887}, "bond_angles_degrees": [105, 120, 125], "iao_charge": -0.88, "O 1s shift, eV": {"HSE06": -0.57, "r²SCAN": -0.57, "PBEsol": -0.54}, "parts_of_PBEsol's_shift_eV": {"initial_state": -0.47, "final_state": -0.07}}, {"atom": "O249", "place": "2.5 Å into the amorphous Al₂O₃ from interface 2", "bonds_angstrom": {"Al158": 1.871, "Al185": 1.879, "Al187": 1.931, "Al159": 2.252}, "iao_charge": -0.86, "O 1s shift, eV": {"HSE06": 0.99, "r²SCAN": 0.96, "PBEsol": 0.91}, "parts_of_PBEsol's_shift_eV": {"initial_state": 1.19, "final_state": -0.28}}, {"atom": "O97", "place": "1.4 Å into the amorphous Al₂O₃ from interface 2", "bonds_angstrom": {"Al170": 1.78, "Al165": 1.885, "Ga9": 1.896}, "bond_angles_degrees": [103, 116, 135], "iao_charge": -0.85, "O 1s shift, eV": {"HSE06": 0.45, "r²SCAN": 0.4, "PBEsol": 0.39}, "parts_of_PBEsol's_shift_eV": {"initial_state": 0.81, "final_state": -0.42}}, {"atom": "O118", "place": "0.9 Å into the amorphous Al₂O₃ from interface 2", "bonds_angstrom": {"Al191": 1.765, "Al143": 1.914, "In27": 2.113}, "bond_angles_degrees": [96, 129, 134], "iao_charge": -0.88, "O 1s shift, eV": {"HSE06": -0.34, "r²SCAN": -0.39, "PBEsol": -0.38}, "parts_of_PBEsol's_shift_eV": {"initial_state": 0.18, "final_state": -0.56}}, {"atom": "O92", "place": "0.5 Å into the amorphous Al₂O₃ from interface 2", "bonds_angstrom": {"Al187": 1.776, "Al143": 1.943, "Zn46": 1.994, "Ga9": 2.294}, "iao_charge": -0.95, "O 1s shift, eV": {"HSE06": 0.12, "r²SCAN": 0.07, "PBEsol": 0.09}, "parts_of_PBEsol's_shift_eV": {"initial_state": 0.73, "final_state": -0.64}}, {"atom": "O257", "place": "1.1 Å into the amorphous InGa₃Zn₂O₈ from interface 2", "bonds_angstrom": {"Ga5": 1.878, "Ga32": 1.889, "In27": 2.074}, "bond_angles_degrees": [104, 115, 131], "iao_charge": -0.81, "O 1s shift, eV": {"HSE06": -0.08, "r²SCAN": -0.06, "PBEsol": -0.08}, "parts_of_PBEsol's_shift_eV": {"initial_state": -0.26, "final_state": 0.18}}, {"atom": "O131", "place": "3.9 Å into the amorphous InGa₃Zn₂O₈ from interface 2", "bonds_angstrom": {"Ga19": 1.844, "Ga37": 1.879, "Zn45": 1.977}, "bond_angles_degrees": [98, 111, 139], "iao_charge": -0.93, "O 1s shift, eV": {"HSE06": 0.05, "r²SCAN": 0.06, "PBEsol": 0.03}, "parts_of_PBEsol's_shift_eV": {"initial_state": -0.13, "final_state": 0.16}}, {"atom": "O127", "place": "5.8 Å into the amorphous InGa₃Zn₂O₈ from interface 2", "bonds_angstrom": {"Ga4": 1.896, "Zn57": 1.97, "Zn54": 1.97, "In23": 2.203}, "iao_charge": -1.04, "O 1s shift, eV": {"HSE06": -0.16, "r²SCAN": -0.15, "PBEsol": -0.1}, "parts_of_PBEsol's_shift_eV": {"initial_state": -0.01, "final_state": -0.09}}, {"atom": "O64", "place": "6.1 Å into the amorphous InGa₃Zn₂O₈ from interface 2", "bonds_angstrom": {"Ga17": 1.828, "Ga29": 1.872, "Ga37": 1.927}, "bond_angles_degrees": [106, 127, 127], "iao_charge": -0.76, "O 1s shift, eV": {"HSE06": 0.52, "r²SCAN": 0.51, "PBEsol": 0.45}, "parts_of_PBEsol's_shift_eV": {"initial_state": 0.23, "final_state": 0.22}}], "agreement_of_the_functionals_on_those_shifts": {"margin": 0.1, "all methods": {"on_each_atom's_sign": {"agree": 13, "disagree": 0, "too_close_to_tell": 6}, "on_each_pair's_order": {"agree": 151, "disagree": 0, "too_close_to_tell": 20}}, "r²SCAN against HSE06": {"on_each_atom's_sign": {"agree": 14, "disagree": 0, "too_close_to_tell": 5}, "on_each_pair's_order": {"agree": 152, "disagree": 0, "too_close_to_tell": 19}, "mean_difference": -0.0153, "mean_absolute_difference_as_percent_of_the_mean_size": 6.5, "mean_absolute_difference_in_changes_between_atoms_as_percent_of_their_mean_size": 6.2}, "PBEsol against HSE06": {"on_each_atom's_sign": {"agree": 13, "disagree": 0, "too_close_to_tell": 6}, "on_each_pair's_order": {"agree": 154, "disagree": 0, "too_close_to_tell": 17}, "mean_difference": -0.0226, "mean_absolute_difference_as_percent_of_the_mean_size": 11.0, "mean_absolute_difference_in_changes_between_atoms_as_percent_of_their_mean_size": 9.6}}, "PBEsol's initial-state shifts of all the O atoms, with no hole": [{"layer": "amorphous InGa₃Zn₂O₈", "bonded_to": "one Al and one Ga", "atoms": 1, "mean_eV": -1.07}, {"layer": "amorphous InGa₃Zn₂O₈", "bonded_to": "two Ga and one Al", "atoms": 5, "mean_eV": -0.25, "range_eV": [-0.75, 0.32]}, {"layer": "amorphous InGa₃Zn₂O₈", "bonded_to": "two Ga, one Al and one In", "atoms": 1, "mean_eV": 0.2}, {"layer": "amorphous InGa₃Zn₂O₈", "bonded_to": "one Al, one Ga, one In and one Zn", "atoms": 1, "mean_eV": -0.47}, {"layer": "amorphous InGa₃Zn₂O₈", "bonded_to": "one Al, one Ga and one Zn", "atoms": 4, "mean_eV": -0.45, "range_eV": [-0.71, -0.19]}, {"layer": "amorphous InGa₃Zn₂O₈", "bonded_to": "two In and one Al", "atoms": 2, "mean_eV": -0.79, "range_eV": [-0.91, -0.67]}, {"layer": "amorphous InGa₃Zn₂O₈", "bonded_to": "one Al, one In and one Zn", "atoms": 1, "mean_eV": -0.91}, {"layer": "amorphous InGa₃Zn₂O₈", "bonded_to": "three Ga", "atoms": 4, "mean_eV": 0.25, "range_eV": [-0.3, 0.72]}, {"layer": "amorphous InGa₃Zn₂O₈", "bonded_to": "three Ga and one Zn", "atoms": 2, "mean_eV": 0.5, "range_eV": [0.11, 0.88]}, {"layer": "amorphous InGa₃Zn₂O₈", "bonded_to": "two Ga and one In", "atoms": 8, "mean_eV": -0.06, "range_eV": [-0.36, 0.35]}, {"layer": "amorphous InGa₃Zn₂O₈", "bonded_to": "two Ga, one In and one Zn", "atoms": 4, "mean_eV": 0.18, "range_eV": [-0.28, 0.6]}, {"layer": "amorphous InGa₃Zn₂O₈", "bonded_to": "two Ga and one Zn", "atoms": 11, "mean_eV": -0.05, "range_eV": [-0.56, 0.77]}, {"layer": "amorphous InGa₃Zn₂O₈", "bonded_to": "two Ga and two Zn", "atoms": 4, "mean_eV": 0.29, "range_eV": [-0.07, 0.81]}, {"layer": "amorphous InGa₃Zn₂O₈", "bonded_to": "two In and one Ga", "atoms": 3, "mean_eV": 0.0, "range_eV": [-0.1, 0.19]}, {"layer": "amorphous InGa₃Zn₂O₈", "bonded_to": "two In, one Ga and one Zn", "atoms": 4, "mean_eV": 0.03, "range_eV": [-0.6, 0.24]}, {"layer": "amorphous InGa₃Zn₂O₈", "bonded_to": "one Ga, one In and one Zn", "atoms": 11, "mean_eV": -0.25, "range_eV": [-0.65, 0.06]}, {"layer": "amorphous InGa₃Zn₂O₈", "bonded_to": "two Zn, one Ga and one In", "atoms": 5, "mean_eV": 0.16, "range_eV": [-0.12, 0.69]}, {"layer": "amorphous InGa₃Zn₂O₈", "bonded_to": "two Zn and one Ga", "atoms": 6, "mean_eV": -0.15, "range_eV": [-0.56, 0.48]}, {"layer": "amorphous InGa₃Zn₂O₈", "bonded_to": "two Zn and one In", "atoms": 2, "mean_eV": -0.64, "range_eV": [-0.88, -0.41]}, {"layer": "amorphous Al₂O₃", "bonded_to": "two Al", "atoms": 2, "mean_eV": -1.04, "range_eV": [-1.08, -1.0]}, {"layer": "amorphous Al₂O₃", "bonded_to": "three Al", "atoms": 49, "mean_eV": 0.06, "range_eV": [-0.89, 0.69]}, {"layer": "amorphous Al₂O₃", "bonded_to": "four Al", "atoms": 10, "mean_eV": 0.47, "range_eV": [-0.09, 1.19]}, {"layer": "amorphous Al₂O₃", "bonded_to": "three Al and one Ga", "atoms": 1, "mean_eV": 0.71}, {"layer": "amorphous Al₂O₃", "bonded_to": "three Al and one Zn", "atoms": 2, "mean_eV": 0.66, "range_eV": [0.62, 0.7]}, {"layer": "amorphous Al₂O₃", "bonded_to": "two Al and one Ga", "atoms": 6, "mean_eV": 0.5, "range_eV": [-0.07, 1.02]}, {"layer": "amorphous Al₂O₃", "bonded_to": "two Al and two Ga", "atoms": 1, "mean_eV": 1.34}, {"layer": "amorphous Al₂O₃", "bonded_to": "two Al, one Ga and one In", "atoms": 1, "mean_eV": 0.62}, {"layer": "amorphous Al₂O₃", "bonded_to": "two Al, one Ga and one Zn", "atoms": 2, "mean_eV": 0.87, "range_eV": [0.73, 1.01]}, {"layer": "amorphous Al₂O₃", "bonded_to": "two Al and one In", "atoms": 2, "mean_eV": 0.21, "range_eV": [0.18, 0.25]}, {"layer": "amorphous Al₂O₃", "bonded_to": "two Al, one In and one Zn", "atoms": 1, "mean_eV": 0.34}, {"layer": "amorphous Al₂O₃", "bonded_to": "two Al and one Zn", "atoms": 2, "mean_eV": 0.1, "range_eV": [-0.02, 0.22]}], "median minutes for one hole on 32 CPUs, with each functional starting from the last one's orbitals": {"PBEsol": 9.1, "r²SCAN": 5.4, "HSE06": 60.5}, "run_times": ["single points of the ground state in VASP, in PBEsol, then r²SCAN, then HSE06 (270 atoms): 6,343 s on 32 vCPUs (AMD EPYC).", "single points with a core hole in VASP, in PBEsol, then r²SCAN, then HSE06, 19 runs (270 atoms): 3,463 to 5,814 s each on 32 vCPUs (AMD EPYC, Intel Xeon)."]}